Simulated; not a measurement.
{"formula": "Mn2CrAl", "space_group": "P4/mmm", "property": "plasma frequency and Fermi velocity", "method": {"name": "r²SCAN", "program": "The DFT code and BoltzTraP2 26.3.1", "known_error": "In our tests on 28 metals, its plasma frequencies missed the measured ones by 13% in the median and were mostly too high, most of all in the magnets Fe and FeSn, at 1.7 and 2.6 times the measured."}, "notes": ["BoltzTraP2 interpolated the bands from 792 irreducible k-points. The sums over the Fermi surface are at 300 K, without spin–orbit coupling. The plasma frequency is Drude's, unscreened. All electrons are taken to have one mean free path λ, which isn't calculated. Correlations that make electrons heavier are left out.", "These are the figures of the magnetic order that is given, and can change much with that order.", "The remaining notes are on the crystal's structure and ground state.", "r²SCAN puts the magnetic metals Cr, Fe and Co too low in energy beside many of their compounds, so one that has been made can seem unstable, most of all where that element is among its competing phases.", "r²SCAN can give a metal moments that are too large, or that the real one lacks, and can choose the wrong order.", "r²SCAN's large moments on Mn made several metals' volumes over 5% too large in our tests."], "values": {"plasma_frequency_eV": 4.33, "rms_fermi_velocity_1e5_m_per_s": 3.76, "resistivity_times_mean_free_path_1e-16_ohm_m2": 11.4, "lowest_plasma_frequency_eV": 3.62, "highest_plasma_frequency_eV": 4.64, "resistivity_times_mean_free_path_along_best_axis_1e-16_ohm_m2": 10.2, "resistivity_times_mean_free_path_along_worst_axis_1e-16_ohm_m2": 14.5, "spin_polarisation_of_current_percent": 40}, "structure": {"cell": {"a": 3.101, "c": 5.954}, "sites": [["Mn", "2g", 0, 0, 0.243], ["Cr", "1c", 0.5, 0.5, 0], ["Al", "1d", 0.5, 0.5, 0.5]], "relaxed_in": "r²SCAN", "starting_structure": "a calculated one from the Open Quantum Materials Database"}, "ground_state": {"method": "r²SCAN", "program": "dft", "energy_above_hull_meV_per_atom": 46, "magnetic_order": "ferrimagnetic"}, "notes_on_the_results": {"notes": ["The plasma frequency is 4.64 eV in the ab plane and 3.62 along c, with a root mean square of 4.33.", "The resistivity times λ is 10.2 × 10⁻¹⁶ Ω m² in the ab plane and 14.5 along c, with a harmonic mean of 11.4.", "The mean plasma frequency is 3.62 eV for the majority spin and 2.37 eV for the minority spin, which add in squares. In these sums the two spins have 0.25 and 0.48 states per eV and atom, with root-mean-square velocities of 5.40 and 2.54 × 10⁵ m/s. With one relaxation time, the current's spin polarisation is 40%, in favour of the majority spin.", "The remaining notes are on the crystal's structure and ground state.", "The crystal lies 46 meV per atom above another structure of this formula, one from the Materials Project in space group Fm-3m."]}, "run_times": {"this_property": ["r²SCAN single point with band energies (4 atoms, 3,600 k-points, bands at 126 k-points, spin-polarised): 32 s on 4 vCPUs (AMD EPYC).", "r²SCAN single point with band energies, 4 runs (4 atoms, 3,600 k-points, spin-polarised): from 10 s (bands at 324 k-points) to 10 s (bands at 320 k-points) on 16 vCPUs (AMD EPYC), summing to 40 s.", "BoltzTraP2, band interpolation and Boltzmann transport, 3 runs (4 atoms, 7 bands): from 17 s (324 irreducible k-points) to 21 s (792 irreducible k-points) on 4 vCPUs (Intel Xeon), summing to 57 s.", "Together these used 17 vCPU-minutes."]}}